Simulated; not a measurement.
{"formula": "KFePdO4", "space_group": "P2/m", "property": "refractive index and optical absorption", "method": {"name": "r²SCAN+U by independent particles, moved to HSE06's gap, without excitons, local fields, phonons or spin–orbit coupling", "program": "dft", "known_error": "We have no test on magnets, and in our tests on 54 other crystals with direct gaps over 1.2 eV, it missed the refractive index measured below the gap by 3% on average."}, "notes": ["In a magnet one shift for all transitions is crude, and those within an ion's own shell, which colour many such crystals, are missing.", "The onsets share the error of HSE06's gap. In our tests on 44 magnetic insulators of 3d metals, HSE06 missed the measured gap, mostly an edge of absorption, by 0.7 eV on average, and was usually too wide.", "The remaining notes are on the crystal's structure and ground state.", "In our tests on oxides, the gap in r²SCAN with a U missed measured ones by 0.5 eV on average, and was about as often too wide as too narrow.", "r²SCAN+U can choose the wrong magnetic order, or give one to a crystal that really has none."], "structure": {"cell": {"a": 5.227, "b": 3.055, "c": 6.494, "beta": 106.03}, "sites": [["K", "1a", 0, 0, 0], ["Fe", "1g", 0.5, 0, 0.5], ["Pd", "1f", 0, 0.5, 0.5], ["O", "2m", 0.2159, 0, 0.6631], ["O", "2n", 0.2748, 0.5, 0.3341]], "relaxed_in": "r²SCAN+U (U = 2.5 eV on Fe)", "starting_structure": "a calculated one, made by putting other elements into a structure from the Materials Project or the Crystallography Open Database and relaxing it with the learned potential PET-OMat"}, "values": {"refractive_index_at_long_wavelengths": 2.18, "electronic_permittivity": 4.74, "refractive_index_at_589_nm": 2.3, "refractive_index_at_589_nm_by_polarisation": {"perpendicular to the ab plane": 2.01, "along a": 2.4, "along b": 2.46}, "birefringence_at_long_wavelengths": 0.371, "birefringence_at_589_nm": 0.449, "abbe_number": null, "onset_of_direct_absorption_at_1_per_μm_eV": 3.05, "onset_above_band_gap_eV": 0.53, "onset_of_direct_absorption_at_10_per_μm_eV": 3.72, "direct_absorption_at_589_nm_per_μm": 0, "efficiency_of_an_ideal_solar_cell_0.5_μm_thick_by_direct_absorption_percent": 3.1}, "ground_state": {"method": "r²SCAN+U", "program": "dft", "energy_above_hull_meV_per_atom": 0, "magnetic_order": "antiferromagnetic"}, "notes_on_the_results": {"notes": ["Every transition is moved up by 1.20 eV, which makes the least direct gap 2.69 eV, as in HSE06. The band gap in HSE06 is 2.51 eV, and without phonons nothing is absorbed between the two.", "The transition across r²SCAN+U's least direct gap is forbidden or nearly so: its Kane energy 2|p|²/m is under 0.01 eV. The first transition at that point whose mean Kane energy is 1 eV or more lies 1.67 eV higher.", "Direct absorption that is under 1 per μm, but can still matter in a thick piece, begins at the least direct gap of 2.69 eV.", "Some polarisation reaches 1 per μm at 3.01 eV, and at 3.63 eV all of them do, a spread of 0.62 eV. The first polarisation lies along b and the last at 5° from c, 90° apart. In between, the strongest absorption falls back to 1.4 per μm, at 3.12 eV.", "Up to 10 eV, the mean ε₂, smoothed by 0.1 eV, has peaks of 6.8 at 4.6 eV, 9.1 at 5.5 eV and 7.4 at 6.2 eV.", "The mean index rises by 0.1062 from 656 to 486 nm, for an Abbe number of 12.2, which doesn't count, since the crystal absorbs at or near those wavelengths.", "Sunlight (AM1.5G) offers 6.0 mA/cm² above the band gap of 2.51 eV, of which a film 500 nm thick on a mirror, with no reflection at its front, absorbs 1.6 by direct transitions. With only the radiative loss of a perfect absorber with that gap, a film's efficiency would be 3.1%.", "The remaining notes are on the crystal's structure and ground state.", "The crystal's relaxation began in space group P-1 with 7 atoms in the primitive cell, and ended within 0.03 Å of the higher symmetry of space group P2/m."]}, "run_times": {"this_property": ["HSE06 single point with band energies (14 atoms, 40 k-points, bands at 7 k-points, spin-polarised): 35 s on 16 vCPUs (AMD EPYC).", "r²SCAN+U single point with independent-particle optics (14 atoms, 180 k-points, 90-point k-mesh for the optics, 130 bands, k·p interpolation between the k-points, spin-polarised): 45 s on 16 vCPUs (AMD EPYC).", "r²SCAN+U single point with independent-particle optics (14 atoms, 180 k-points, 1 k-point for the optics, 39 empty bands, spin-polarised): 19 s on 16 vCPUs (AMD EPYC).", "Together these used 26 vCPU-minutes."]}}